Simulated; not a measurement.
{"formula": "AgAlTe2", "space_group": "I-42d", "property": "point defect", "of": {"defect": "Mn on Al's site"}, "method": {"name": "r²SCAN+rVV10 supercell at one k-point, searched from several starting structures in PBEsol, corrected for its size, and set against HSE06's band edges", "program": "VASP 6.6.1, with our DFT code for the band edges and the permittivity, and pydefect 0.10.1 for the correction", "known_error": "Twenty-nine levels of Ti to Cu, nearly all in tetrahedral semiconductors, were 0.2 eV from measured ones on average, but both in gaps of over 3.5 eV were 0.8 too high; formation energies were 0.5 eV off for Schottky and Frenkel pairs, nearly all in halides, and a like calculation of neutral oxygen vacancies was 0.8 eV off."}, "notes": ["Charges from +4 to −2 were calculated, in a supercell of 48 atoms whose images lie 11.7 Å apart. There, at one mean-value k-point, away from Γ, VASP relaxed 34 defect structures with PBEsol, and then, with r²SCAN+rVV10, the best at each charge that the defect held. A relaxation stops, often at its first step in the second functional, once it is predicted to gain under 4 meV more in the first or 8 meV in the second, and that gain is counted. One that runs out of steps may have up to 50 meV left. The size correction (after Kumagai and Oba) uses a static permittivity of 9.3 to 9.4 by axis.", "Where Mn has a partly filled d or f shell, its levels are less sure, since r²SCAN misplaces such a shell.", "Only the nearest neighbours are listed, so longer bonds may be left out.", "The remaining notes are on the crystal's structure and ground state.", "r²SCAN+rVV10 puts Cu's and Ag's filled d levels too high, so such a compound's gap is typically 0.6 to 1.1 eV too narrow, and can close.", "With spin–orbit coupling a gap in r²SCAN+rVV10 is usually too narrow, so it needn't be nearer the real one than the gap without."], "caution": "Some of these results are doubtful; see the notes after them.", "values": {"host_band_gap_eV": 2.12, "stable_charges": [0, -1], "further_charges_may_be_stable": true, "transition_levels": [{"charges": "0/-1", "above_valence_band_eV": null, "below_conduction_band_eV": null}], "formation_energy_with_fermi_level_at_valence_band_top_eV": {"0": null, "-1": 1.03, "-2": 4.07}, "formation_energy_with_fermi_level_in_mid_gap_eV": -0.03, "growth_for_these_energies": {"favours_the_defect": "most", "chemical_potentials_from_elements_at_0_K_eV": {"Mn": -1.06, "Al": -1.35}, "in_equilibrium_with": ["solid Ag₂Te from the Materials Project", "solid MnTe from our own calculations", "solid MnTe₂ from the Materials Project"]}, "unpaired_electrons": {"0": 4, "-1": 5}}, "structure": {"cell": {"a": 6.344, "c": 12.019}, "sites": [["Ag", "4a", 0, 0, 0], ["Al", "4b", 0, 0, 0.5], ["Te", "8d", 0.2706, 0.25, 0.125]], "relaxed_in": "r²SCAN+rVV10", "starting_structure": "a measured one from the Crystallography Open Database"}, "ground_state": {"method": "r²SCAN+rVV10", "program": "our DFT code", "energy_above_hull_meV_per_atom": 0, "magnetic_order": "none"}, "notes_on_the_results": {"notes": ["Aligned by the mean electrostatic potential, HSE06's valence-band top lies 0.31 eV below r²SCAN+rVV10's, and its conduction-band bottom 0.10 eV above r²SCAN+rVV10's, whose gap is 1.70 eV with the supercell's settings. These values leave out spin–orbit coupling, which narrows the ground state's gap by 0.16 eV. Unless it is said below, a deep level stays put while those edges move, so its depth changes by that edge's shift.", "At a charge of 0 the hole has a wide orbital made of the band's own states, so that hole's energy is counted from the valence-band top, and moves with it from r²SCAN to HSE06. It isn't clear whether one of its orbitals shifts with a band edge from r²SCAN to HSE06, which leaves its acceptor level (between 0.19 and 0.51 eV above the valence-band top) unsettled.", "At a charge of 0, with four unpaired electrons and 89% of the atoms' spin on one Mn, it has 4 Te at 2.67 Å, where Al had 4 Te at 2.62 Å. At a charge of −1, with five unpaired electrons and 97% of the atoms' spin on one Mn, it has 4 Te at 2.69 Å, where Al had 4 Te at 2.62 Å.", "At a charge of 0 the defect can capture an electron from the conduction-band bottom, which frees 1.92 eV. Its luminescence isn't settled, since its level (0/−1) turns on whether one of its orbitals moves with a band edge, which is in doubt, so these numbers are only for information. The atoms then move, by 1.6 amu^½ Å in mass-weighted distance, and give 0.08 eV to phonons, so the emission peaks at 1.84 eV. Of that relaxation, 0.04 eV is the correction for the cell's size, mostly for the ions' polarisation beyond it. The motion and its forces are only those within the cell. They relax too little within the cell for the phonons' energy to be told from noise, but by a classical estimate the band is 0.15 eV wide at half its height at 300 K. As it came, that energy is 28 meV, for a Huang–Rhys factor of 2.8, which is only for information. The two states' parabolas cross 10.9 eV up, which is the classical barrier to capture without light. Any error in HSE06's gap passes into these energies.", "These numbers aren't settled, and are only for information. With the Fermi level at the valence-band top, the formation energy came out at 1.00 eV at a charge of +1 and 0.83 eV at 0. Counted from the valence-band top, the runs put the level (0/−1) at 0.19 eV.", "With the Fermi level at the valence-band top, the formation energy is 4.30 eV at a charge of +4 and 1.51 eV at +2. By these runs those charges are never stable, and in a larger cell the defect may not keep them.", "Elemental Mn is taken as antiferromagnetic, body-centred cubic δ-Mn. That came out below α-Mn, the real form at room temperature, in the collinear magnetic orders that we calculated. With the Fermi level less than 1.09 eV below the conduction-band bottom its energy is below zero, so it would form until it had pushed the Fermi level back."]}, "run_times": {"this_property": ["Our DFT code, r²SCAN single point, 2 runs (8 atoms): 4 s (36 k-points) and 7 s (147 k-points) on 4 vCPUs (AMD EPYC).", "Our DFT code, r²SCAN single point with band energies, 3 runs (8 atoms): from 6 s (36 k-points, bands at 3 k-points) to 15 s (36 k-points, bands at 49 k-points) on 4 vCPUs (AMD EPYC), summing to 27 s.", "Our DFT code, HSE06 single point with band energies (8 atoms, 75 k-points, bands at 4 k-points): 1.8 min on 16 vCPUs (AMD EPYC).", "Our DFT code, r²SCAN DFPT Γ-point phonons, permittivity and Born charges with their ground state (8 atoms, 75 k-points, 6×6×6 k-mesh for the density and further k-points of its own for the field's response): 60 s on 16 vCPUs (AMD EPYC).", "pydefect, finite-size charge corrections, 36 runs: 2 to 3 s each on 4 vCPUs, summing to 73 s.", "Its runs, timed or not, include those on the perfect crystal, and any on an element, but not those behind its hull of competing phases."]}}